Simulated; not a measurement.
{"formula": "Pd2Cu3Ag", "space_group": "P4/mmm", "property": "optical response and colour of a metal", "method": {"name": "r²SCAN", "program": "dft", "known_error": "In our tests on 21 metals, its reflectance near 633 nm missed the measured one by 4 percentage points in the median, but by 19 to 28 in copper, TiN and AuAl₂, and in an earlier test by 38 in VN."}, "notes": ["The spectrum is that of independent particles, without local fields or spin–orbit coupling. The free electrons' damping isn't calculated, but taken as 0.1 eV. The transitions between bands are smeared by 0.1 eV, and their lifetimes, which would smooth peaks and dips, are left out.", "A reflectance is a flat surface's at normal incidence, and the colour is that of its mirror reflection in daylight. They and ε are means over polarisations. The film is free-standing and has that mean ε, and the sunlight is AM1.5G. The sphere is far smaller than the wavelength, and a value for a range is a mean over photon energy.", "r²SCAN puts the filled d bands of Cu too high, so any transitions from them begin too low, in a true metal by some tenths of an eV.", "The lowest plasmon is taken as the first energy at which ε₁ rises through zero with an ε₂ under 2, or under 5 if that zero is sharp."], "caution": "The crystal's structure or ground state is in some doubt; see the notes after the results.", "values": {"unscreened_plasma_energy_of_free_electrons_eV": 5.9, "polarisation_of_plasmon_and_onset": "none, as they are those of the mean ε", "lowest_plasmon_eV": null, "interband_onset_eV": null, "reflectance_percent": {"450 nm": 55, "550 nm": 62, "633 nm": 65, "650 nm": 65}, "permittivity_at_633_nm": {"ε1": -9.9, "ε2": 16}, "interband_ε2": {"0.5 eV": 17, "0.75 eV": 40, "1 eV": 46, "1.25 eV": 32, "1.5 eV": 22, "2 eV": 15, "3 eV": 9.1, "5 eV": 4.9}, "plasmonic_quality_−ε1/ε2_at_633_nm": 0.61, "colour_CIELAB": {"L*": 83, "a*": 0, "b*": 6, "C*": 6}, "sunlight_absorbed_by_an_opaque_piece_percent": 33, "daylight_through_a_10_nm_film_percent": 29, "width_of_hyperbolic_range_eV": 0.0, "absorption_of_a_small_sphere_in_water_um2_per_um3": {"400 to 700 nm": 22, "700 to 1350 nm": 4.2}, "mean_interband_ε2_from_800_to_2500_nm": 34}, "structure": {"cell": {"a": 3.021, "c": 8.922}, "sites": [["Pd", "2g", 0, 0, 0.164], ["Cu", "1c", 0.5, 0.5, 0], ["Cu", "2h", 0.5, 0.5, 0.3239], ["Ag", "1b", 0, 0, 0.5]], "relaxed_in": "r²SCAN", "starting_structure": "a calculated one from the Alexandria database"}, "ground_state": {"method": "r²SCAN", "program": "dft", "energy_above_hull_meV_per_atom": 34, "magnetic_order": "none"}, "notes_on_the_results": {"notes": ["The mean ε₁ first rises through zero at 6.83 eV, but with an ε₂ of 2.7 that is too damped to count as a plasmon. With such a loss a zero counts only if its width is under a fifth of its energy, and this one's width is 4.31 eV. The mean ε has no plasmon up to 24 eV.", "Up to 8 eV, the mean ε₂ of the transitions between bands has a local peak of 47 at 0.9 eV. It is already over 1 at 0.3 eV, the lowest energy that is looked at, so no onset is given.", "The absorption of a small sphere of it in water has no strong, clear peak between 0.5 and 5 eV, but rises to 94 μm² per μm³ by 5 eV. The sphere's plasmon needs ε₁ near −3.5 and a small ε₂.", "From 6.67 eV to 7.00 eV, ε₁ is negative for one polarisation and positive for another. But to count as hyperbolic it has to be larger in size than ε₂ in both, and no such range is 0.05 eV wide. Within that stretch it comes nearest at 6.90 eV, where ε is 0.24 + 2.8i across c and −0.21 + 2.5i along c.", "The remaining notes are on the crystal's structure and ground state.", "The crystal's relaxation moved far from the starting structure."]}, "run_times": {"this_property": ["r²SCAN single point with independent-particle optics (6 atoms, 726 k-points, 363-point k-mesh for the optics, 93 bands, k·p interpolation between the k-points): 51 s on 4 vCPUs (AMD EPYC)."]}}